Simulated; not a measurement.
{"material": "amorphous Al₇₉P₂₁ oxide", "family": "silicate glasses and oxynitrides", "design": {"base": "Al", "second": "P", "second_percent": 21, "third": null, "third_percent": 0, "fourth": null, "fourth_percent": 0, "nitrogen": 0}, "nominal_atomic_percent": {"Al": 29.15, "O": 63.1, "P": 7.75}, "method": "One cell of this glass, which learned potentials quenched from the melt and DFT then relaxed. One cell's values scatter about the glass's. Springs kept the hot anions from pairing. So fast a quench leaves more disorder than a real glass has, and the composition may really crystallise or unmix. VASP then calculated the cells in r²SCAN+rVV10 at one k-point, without spin. A cell counts as relaxed if no force is over 0.15 eV/Å. A learned potential proposes how the ions follow a strain or a field, and directions in which it slides are pinned. That can leave one cell's modulus a fifth too high. The moduli are Voigt's averages, an upper bound. Neighbours are counted within 1.32 times the cation's usual distance to its three nearest anions, and their means are over the cations. The mean bond length averages each kind of bond's median. The formation energy is from the elements' crystals and molecules, whose runs had their own cutoff and k-meshes, with no correction. The electrons' responses are plain r²SCAN's. The spectrum is of independent electrons on a finer mesh, with the empty bands raised by HSE06's shift. Tauc's line is fitted where α is 30,000 to 200,000 per cm, and no gap is given where it ends well below the cells' lowest transitions. The index is at 633 nm, from ε∞ in a finite field, with that spectrum's dispersion.", "check_against_measurements": {"summary": "Against measurements on dense films and bulk glasses of oxides and oxynitrides, this method's mean error, and its root-mean-square error in a change, were: density 1% low and 5% (45 cases); Young's modulus 18% low and 21% (29 cases); index 1% high and 3% (34 cases); dielectric constant κ 3% low and 37% (76 cases); Tauc gap 13% low and 23% (31 cases, and 1 with no value). Over amorphous materials of all sorts, they were 1% high and 2% for 50 bond lengths, and 1% high and 13% for 53 coordination numbers. No formation energy or thermal conductivity was compared.", "properties": {"density": {"bar": "met", "least_change_taken_as_resolved": "12%"}, "Young's modulus": {"bar": "missed, with an error in a change of 21% (23% among films), against a bar of 11% and 64% for predicting no change", "least_change_taken_as_resolved": "26%"}, "refractive index": {"bar": "missed, with an error in a change of 4.1% among films, against a bar of 3.5% and 19% for predicting no change", "least_change_taken_as_resolved": "7%"}, "dielectric constant κ": {"bar": "missed, with an error in a change of 37% (45% among films), against a bar of 15% and 90% for predicting no change", "least_change_taken_as_resolved": "45%"}, "Tauc gap": {"bar": "missed, with an error in a change of 23%, against a bar of 9% and 39% for predicting no change", "least_change_taken_as_resolved": "26%"}, "mean bond length": {"bar": "missed, with an error in a change of 2.7% among films, against a bar of 2% and 22% for predicting no change", "least_change_taken_as_resolved": "4%"}, "mean coordination number": {"bar": "missed, with an error in a change of 13% (15% among films), against a bar of 10% and 69% for predicting no change", "least_change_taken_as_resolved": "17%"}}}, "atoms_in_the_cell": {"Al": 30, "O": 65, "P": 8}, "density_g_per_cm3": 2.903, "youngs_modulus_gpa": 124.55, "mean_coordination": 4.474, "mean_bond_length_angstrom": 1.748, "formation_energy_ev_per_atom": -3.038, "static_dielectric_constant": 6.68, "refractive_index": 1.602, "tauc_gap_ev": 6.264, "bulk_modulus_gpa": 82.423, "shear_modulus_gpa": 49.894, "electronic_dielectric_constant": 2.534, "hse06_gap_between_levels_at_gamma_ev": 5.501, "failures": [], "structure_from_the_learned_potential": {"cubic_cell_side_angstrom": 10.61, "positions_angstrom": {"Al": [[1.853, 7.742, 2.827], [5.929, 5.533, 8.863], [10.019, 3.256, 9.864], [5.854, 2.987, 4.823], [1.352, 2.698, 1.649], [3.632, 5.945, 4.712], [0.296, 5.268, 5.515], [8.794, 5.544, 7.99], [7.394, 8.511, 5.336], [10.229, 10.531, 8.844], [4.494, 3.11, 7.354], [5.689, 5.929, 1.239], [7.901, 5.464, 3.703], [8.197, 4.819, 0.555], [10.078, 8.074, 6.955], [1.994, 3.758, 9.161], [7.777, 8.656, 8.022], [6.528, 5.784, 5.865], [1.859, 10.287, 0.475], [0.785, 10.205, 2.996], [3.362, 0.962, 9.327], [10.234, 2.904, 6.878], [5.21, 0.373, 1.068], [2.262, 9.064, 8.072], [5.013, 0.015, 6.995], [7.981, 1.636, 10.345], [4.553, 7.759, 7.143], [1.855, 8.168, 5.402], [4.949, 3.098, 10.314], [2.398, 3.462, 5.792]], "O": [[5.202, 2.976, 3.145], [9.752, 5.478, 3.852], [9.056, 4.802, 9.516], [0.435, 7.049, 5.918], [4.769, 10.425, 5.254], [2.158, 5.156, 5.151], [8.561, 9.973, 8.8], [4.537, 6.666, 8.663], [5.947, 1.816, 0.357], [4.293, 3.575, 5.562], [1.94, 9.92, 6.141], [2.495, 5.454, 9.581], [8.372, 0.434, 0.964], [6.832, 7.91, 9.47], [6.756, 0.378, 7.068], [1.902, 9.091, 1.748], [5.059, 0.133, 2.786], [6.925, 4.429, 4.785], [6.542, 1.372, 4.436], [9.681, 1.539, 9.492], [2.577, 7.979, 9.579], [4.874, 6.357, 5.91], [0.607, 3.452, 5.542], [0.977, 3.408, 0.107], [0.443, 9.07, 8.002], [8.428, 8.576, 0.682], [0.94, 8.719, 3.985], [8.757, 8.978, 6.252], [8.619, 2.129, 6.719], [2.851, 3.295, 2.416], [4.1, 6.644, 0.499], [2.804, 3.633, 7.546], [4.328, 1.375, 7.905], [4.753, 4.244, 1.08], [0.38, 1.118, 6.91], [3.658, 0.162, 0.288], [8.975, 7.256, 8.041], [6.304, 7.597, 1.37], [9.632, 5.598, 1.364], [8.587, 3.102, 0.54], [9.795, 9.692, 2.419], [1.281, 0.933, 1.721], [4.151, 9.42, 7.914], [7.024, 5.54, 7.522], [1.172, 6.152, 2.457], [7.472, 6.84, 4.765], [0.397, 3.473, 8.365], [3.271, 2.61, 9.969], [4.31, 5.323, 3.138], [0.637, 0.657, 4.412], [6.22, 2.737, 6.669], [1.865, 0.031, 9.224], [5.162, 3.968, 8.8], [0.298, 3.758, 2.606], [9.546, 4.812, 6.622], [7.205, 2.122, 8.811], [6.642, 5.399, 10.415], [2.791, 7.731, 6.851], [6.221, 9.809, 0.281], [3.037, 7.486, 4.128], [6.325, 8.319, 6.828], [7.184, 5.248, 2.144], [6.782, 9.521, 4.076], [2.526, 1.66, 5.649], [10.515, 9.885, 0.046]], "P": [[3.34, 6.687, 9.79], [6.885, 8.465, 0.279], [7.289, 1.797, 7.338], [4.221, 3.9, 2.511], [10.567, 5.227, 2.485], [9.298, 9.862, 1.014], [1.341, 0.704, 5.766], [5.794, 0.082, 4.125]]}}, "structure_relaxed_by_dft": {"cubic_cell_side_angstrom": 10.626, "positions_angstrom": {"Al": [[1.847, 7.767, 2.835], [5.94, 5.531, 8.874], [10.034, 3.256, 9.874], [5.866, 2.995, 4.833], [1.359, 2.712, 1.649], [3.628, 5.969, 4.711], [0.297, 5.275, 5.523], [8.805, 5.544, 7.998], [7.408, 8.52, 5.346], [10.237, 10.542, 8.858], [4.501, 3.11, 7.37], [5.711, 5.935, 1.236], [7.916, 5.474, 3.712], [8.211, 4.826, 0.552], [10.095, 8.078, 6.98], [1.993, 3.768, 9.172], [7.788, 8.66, 8.035], [6.533, 5.79, 5.873], [1.858, 10.313, 0.485], [0.777, 10.223, 3.002], [3.368, 0.969, 9.346], [10.245, 2.91, 6.887], [5.218, 0.372, 1.072], [2.268, 9.075, 8.092], [5.02, 0.009, 7.009], [7.992, 1.65, 10.363], [4.559, 7.768, 7.149], [1.847, 8.19, 5.415], [4.953, 3.104, 10.334], [2.407, 3.474, 5.81]], "O": [[5.209, 2.988, 3.158], [9.767, 5.481, 3.857], [9.068, 4.802, 9.525], [0.438, 7.058, 5.938], [4.781, 10.442, 5.265], [2.162, 5.167, 5.16], [8.574, 9.977, 8.808], [4.545, 6.661, 8.662], [5.949, 1.818, 0.357], [4.302, 3.572, 5.582], [1.945, 9.941, 6.147], [2.501, 5.459, 9.596], [8.371, 0.435, 0.949], [6.845, 7.923, 9.484], [6.761, 0.381, 7.084], [1.885, 9.112, 1.753], [5.088, 0.137, 2.793], [6.936, 4.436, 4.793], [6.545, 1.378, 4.453], [9.692, 1.539, 9.501], [2.592, 7.977, 9.584], [4.88, 6.372, 5.906], [0.615, 3.46, 5.557], [0.978, 3.412, 0.102], [0.448, 9.086, 8.015], [8.437, 8.605, 0.672], [0.923, 8.733, 3.994], [8.77, 8.971, 6.271], [8.632, 2.125, 6.747], [2.872, 3.289, 2.39], [4.12, 6.643, 0.481], [2.81, 3.634, 7.562], [4.331, 1.371, 7.916], [4.778, 4.25, 1.086], [0.382, 1.121, 6.908], [3.658, 0.173, 0.298], [8.99, 7.256, 8.062], [6.327, 7.6, 1.36], [9.654, 5.589, 1.36], [8.604, 3.107, 0.539], [9.803, 9.724, 2.411], [1.274, 0.944, 1.725], [4.159, 9.426, 7.925], [7.033, 5.553, 7.531], [1.158, 6.18, 2.472], [7.481, 6.847, 4.777], [0.398, 3.472, 8.374], [3.275, 2.618, 9.98], [4.295, 5.324, 3.146], [0.646, 0.653, 4.418], [6.236, 2.741, 6.685], [1.874, 0.026, 9.246], [5.171, 3.967, 8.816], [0.322, 3.778, 2.611], [9.559, 4.815, 6.629], [7.215, 2.115, 8.828], [6.658, 5.404, 10.425], [2.793, 7.747, 6.858], [6.215, 9.813, 0.288], [3.032, 7.511, 4.134], [6.334, 8.327, 6.84], [7.203, 5.258, 2.146], [6.797, 9.543, 4.097], [2.526, 1.669, 5.656], [10.523, 9.91, 0.042]], "P": [[3.354, 6.686, 9.793], [6.894, 8.479, 0.274], [7.298, 1.797, 7.355], [4.232, 3.906, 2.512], [10.583, 5.239, 2.489], [9.305, 9.888, 1.006], [1.347, 0.709, 5.77], [5.808, 0.086, 4.138]]}}, "run_times": ["melt and quench on the learned potential PET-MAD-S 1.6 (with VASP's single points, to correct its pressure), 6 runs (103 atoms): 6,043 to 7,873 s each on 4 vCPUs (AMD EPYC).", "r²SCAN+rVV10 relaxation in VASP, 6 runs (103 atoms): 193 to 383 s each on 16 vCPUs (AMD EPYC, Intel Xeon).", "r²SCAN response to a field in VASP, 4 runs (103 atoms): 509 to 1,897 s each on 16 vCPUs (AMD EPYC).", "r²SCAN response to a field in VASP (again, by damped steps, as the Born charges had missed their sum rule) (103 atoms): 1,474 s on 16 vCPUs (AMD EPYC).", "r²SCAN+rVV10 force constants in VASP, 4 runs (103 atoms): 351 to 609 s each on 16 vCPUs (AMD EPYC, Intel Xeon).", "r²SCAN+rVV10 elastic constants in VASP, 6 runs (103 atoms): 583 to 1,097 s each on 16 vCPUs (AMD EPYC, Intel Xeon).", "HSE06 levels in VASP, 4 runs (103 atoms): 101 to 181 s each on 16 vCPUs (AMD EPYC).", "r²SCAN optical spectrum in VASP, 4 runs (103 atoms): 392 to 612 s each on 16 vCPUs (AMD EPYC)."]}